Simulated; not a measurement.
{"subject": "Segregation of V to the coincidence interface of Cu(111) with bcc Ta(110)", "series": ["Guests at the coincidence interface of Cu(111) with bcc Ta(110), in which the guest changes", "V at the interfaces of Cu (fcc), in which the other material or the faces that meet changes"], "method": "Plane-wave PAW r²SCAN in our DFT code, at a cutoff of 450 eV, with no spin–orbit coupling, zero-point energy or entropy. The periodic cell has 138 sites and one guest for every 0.78 nm² of the interface, 8.8 Å from its images. Its size is fixed, and its second interface, whose atoms are held, is 14.7 Å away across the Cu. The learned potential PET-MAD proposed forms at the interface from 43 starts. r²SCAN relaxed 7 of those forms, mostly the likeliest to be lowest. The perfect crystal, in a cell of 108 sites, was searched likewise. The starts had the guest both on sites and in holes, and an atom that it replaces goes to the perfect crystal. A guest beside a vacancy wasn't tried, and a large one may lie lower there. Nor was it tried on the sites of the Ta or inside that, where it may lie lower. Relaxations ran to 0.015 eV/Å, looser than the program's default, on 5 k-points with a Gaussian smearing of 0.25 eV. Each energy is a single point on 31 k-points, at a smearing of 0.15 eV, with a search for lower electronic states, extrapolated to no smearing. In those the program solves a few k-points and interpolates to the rest, which isn't its default, and the search's trials take a coarser mesh. The other cells' meshes are about as dense. The other methods are such single points on r²SCAN's lowest structures, scaled to their own volume of Cu: PBEsol (360 eV, lengths × 0.9964) and RPBE (360 eV, lengths × 1.0269). Neighbours are an element's atoms up to 1.25 times as far as its nearest. A segregation energy is a form's energy less that of the guest's lowest form in the perfect crystal, so a negative one means that the interface binds it. Whether the guest would dissolve or precipitate isn't tested.", "known_errors": "In our tests on 6 cases at interfaces, twice the area moved the lowest segregation energy by 0.04 eV on average (8% of the mean size, and at most 0.11 eV), and the change in the work of separation by 0.07 eV on average (8% of the mean size, and at most 0.18 eV). Harder searches on other potentials found a form over 0.05 eV lower, in the bulk or at the interface, in none of 20 random cases, and on the faces in 4 of 20. None of those tests had a compound wire or SiO2. ", "lab_check": "Too few measurements could be compared to pass or fail our segregation energies at interfaces. Against the only one, a loosely measured enthalpy at Al's interface with Al₂O₃, r²SCAN bound the guest too weakly, by 57% of the measured size.", "clean_interface": {"method": "r²SCAN", "surface_cells_of_wire_and_partner": [14, 10], "angle_between_their_shortest_lattice_vectors_deg": 10.2, "wire_strain_percent": 0, "partner_principal_strains_percent": [3.1, -2.7], "wire_thickness_A": 14.7, "partner_thickness_A": 9.2, "wire_atoms_in_a_full_layer": 14, "wire_atoms_added_at_the_interface": 0, "wires_outer_layers": [{"atoms": 14, "spacing_from_the_partners_first_layer_A": 2.31}], "pairs_across_the_interface": {"Cu-Ta": {"shortest_A": 2.53, "within_3.62_A": {"pairs_per_nm2": 58.1, "mean_A": 2.99}}}, "work_of_separation_J_m2": 3.49, "work_of_parting_one_layer_within_the_wire_J_m2": 3.08, "found_by": "learned potentials' searches over translations and the number of the wire's atoms, with the lowest forms relaxed in r²SCAN. The orientation and termination were chosen, and the interface was kept sharp."}, "in_the_perfect_crystal": [{"form": "in place of Cu", "r²SCAN": {"site_without_the_guest": {"neighbours": "12 Cu at a mean 2.53 Å", "Voronoi_volume_A3": 11.4}, "guest_to_neighbours_A": {"Cu": [2.56, 2.56, 2.56, 2.56, 2.56, 2.56, 2.56, 2.56, 2.56, 2.56, 2.56, 2.56]}, "guest_Voronoi_volume_A3": 11.9, "largest_move_of_the_host_A": 0.03, "guest_Bader_charge_e": 1.01, "guest_Hirshfeld_moment_muB": 2.01}, "PBEsol": {"guest_Hirshfeld_moment_muB": 1.49}, "RPBE": {"guest_Hirshfeld_moment_muB": 1.96}}], "at_the_interface": [{"form": "in place of Cu, 1.0 Å from the plane", "such_places_per_nm2": 1.29, "r²SCAN": {"site_without_the_guest": {"neighbours": "9 Cu at a mean 2.60 Å and 4 Ta at a mean 2.97 Å", "Voronoi_volume_A3": 13.2}, "guest_to_neighbours_A": {"Cu": [2.53, 2.54, 2.56, 2.59, 2.6, 2.66, 2.69, 2.75, 2.76], "Ta": [2.58, 2.98, 3.08, 3.21]}, "guest_Voronoi_volume_A3": 13.6, "largest_move_of_the_host_A": 0.07, "guest_Bader_charge_e": 0.79, "guest_Hirshfeld_moment_muB": 1.77, "segregation_energy_eV": -0.48}, "PBEsol": {"guest_Hirshfeld_moment_muB": 0.0}, "RPBE": {"guest_Hirshfeld_moment_muB": 1.5}}, {"form": "in place of Cu, 1.0 Å from the plane (the roomiest site)", "such_places_per_nm2": 1.29, "r²SCAN": {"site_without_the_guest": {"neighbours": "9 Cu at a mean 2.60 Å and 4 Ta at a mean 2.98 Å", "Voronoi_volume_A3": 13.2}, "guest_to_neighbours_A": {"Cu": [2.53, 2.54, 2.55, 2.61, 2.62, 2.65, 2.7, 2.71, 2.75], "Ta": [2.59, 2.94, 3.04, 3.22]}, "guest_Voronoi_volume_A3": 13.5, "largest_move_of_the_host_A": 0.11, "guest_Bader_charge_e": 0.79, "guest_Hirshfeld_moment_muB": 1.78, "segregation_energy_eV": -0.47}}, {"form": "in place of Cu, 1.0 Å from the plane", "such_places_per_nm2": 1.29, "r²SCAN": {"site_without_the_guest": {"neighbours": "9 Cu at a mean 2.58 Å and 3 Ta at a mean 2.84 Å", "Voronoi_volume_A3": 13.0}, "guest_to_neighbours_A": {"Cu": [2.53, 2.53, 2.53, 2.56, 2.62, 2.67, 2.68, 2.73, 2.77], "Ta": [2.63, 2.81, 3.02]}, "guest_Voronoi_volume_A3": 13.4, "largest_move_of_the_host_A": 0.09, "guest_Bader_charge_e": 0.78, "guest_Hirshfeld_moment_muB": 1.72, "segregation_energy_eV": -0.45}}, {"form": "in place of Cu, 1.0 Å from the plane", "such_places_per_nm2": 1.29, "r²SCAN": {"site_without_the_guest": {"neighbours": "9 Cu at a mean 2.58 Å and 3 Ta at a mean 2.84 Å", "Voronoi_volume_A3": 12.9}, "guest_to_neighbours_A": {"Cu": [2.52, 2.52, 2.54, 2.55, 2.61, 2.65, 2.71, 2.75, 2.76], "Ta": [2.62, 2.82, 3.05]}, "guest_Voronoi_volume_A3": 13.4, "largest_move_of_the_host_A": 0.12, "guest_Bader_charge_e": 0.78, "guest_Hirshfeld_moment_muB": 1.73, "segregation_energy_eV": -0.45}}, {"form": "in place of Cu, 1.1 Å from the plane", "such_places_per_nm2": 1.29, "r²SCAN": {"site_without_the_guest": {"neighbours": "9 Cu at a mean 2.55 Å and 3 Ta at a mean 2.89 Å", "Voronoi_volume_A3": 12.6}, "guest_to_neighbours_A": {"Cu": [2.48, 2.51, 2.53, 2.57, 2.63, 2.64, 2.66, 2.66, 2.7], "Ta": [2.62, 2.74, 3.21]}, "guest_Voronoi_volume_A3": 13.1, "largest_move_of_the_host_A": 0.15, "guest_Bader_charge_e": 0.78, "guest_Hirshfeld_moment_muB": 1.63, "segregation_energy_eV": -0.42}}, {"form": "in place of Cu, 1.1 Å from the plane", "such_places_per_nm2": 1.29, "r²SCAN": {"site_without_the_guest": {"neighbours": "9 Cu at a mean 2.55 Å and 3 Ta at a mean 2.89 Å", "Voronoi_volume_A3": 12.7}, "guest_to_neighbours_A": {"Cu": [2.48, 2.52, 2.53, 2.55, 2.63, 2.64, 2.66, 2.68, 2.71], "Ta": [2.62, 2.77, 3.14]}, "guest_Voronoi_volume_A3": 13.1, "largest_move_of_the_host_A": 0.09, "guest_Bader_charge_e": 0.78, "guest_Hirshfeld_moment_muB": 1.62, "segregation_energy_eV": -0.41}}, {"form": "in place of Cu, 3.4 Å from the plane (the tightest site)", "such_places_per_nm2": 1.29, "r²SCAN": {"site_without_the_guest": {"neighbours": "12 Cu at a mean 2.52 Å", "Voronoi_volume_A3": 11.2}, "guest_to_neighbours_A": {"Cu": [2.5, 2.52, 2.53, 2.53, 2.54, 2.55, 2.55, 2.55, 2.56, 2.57, 2.58, 2.6]}, "guest_Voronoi_volume_A3": 11.7, "largest_move_of_the_host_A": 0.18, "guest_Bader_charge_e": 1.01, "guest_Hirshfeld_moment_muB": 1.83, "segregation_energy_eV": 0.01}}], "lowest_form": {"segregation_energy_eV": {"r²SCAN": -0.48, "PBEsol": -0.55, "RPBE": -0.48}, "agreement": "The methods agree on the sign. In r²SCAN, PBEsol and RPBE the interface binds the guest. They span 0.07 eV, or 13% of the largest.", "second_code": "On the same structures and the relaxations' k-points, VASP's r²SCAN differs from our DFT code's by -0.007 eV, or 1.5% of the value."}, "cohesion": {"method": "The cell is parted between its two materials by 13 Å of vacuum, with a dipole correction, and relaxed. The change in the work of separation is the guest's energy on the faces less that in its lowest form at the interface (Rice and Wang's measure), so a positive one strengthens it and a negative one embrittles it. This is ideal brittle parting, with no plasticity, and it matters only as far as the guest gathers there. r²SCAN relaxed 3 of the potential's forms on the faces. The two materials stay joined at the cell's second interface.", "lab_check": "This sort missed its lab check, of the sign of a guest's effect on adhesion. With the guest in the lowest form that counted on either face, r²SCAN (in some cases r²SCAN+rVV10) had the right sign in 12 of 13 cases where it lowers a measured adhesion, and in 6 of 11 where it raises one (3 of 11 before we found values on oxides' faces unsound, and stopped counting them). With the guest kept on the wire's face those were 9 of 13 and 9 of 11. Most of the measurements are loose, and a bare face can be far more reactive than a real one.", "doubts": ["Some of these results are doubtful; see the notes after them."], "with_the_guest_on_the_face_of_the_wire": {"form": "in place of Cu, 1.9 Å beneath the outermost plane of the face of Cu", "r²SCAN": {"site_without_the_guest": {"neighbours": "12 Cu at a mean 2.52 Å", "Voronoi_volume_A3": 11.3}, "guest_to_neighbours_A": {"Cu": [2.51, 2.52, 2.52, 2.55, 2.56, 2.56, 2.56, 2.56, 2.56, 2.6, 2.6, 2.61]}, "guest_Voronoi_volume_A3": 11.9, "largest_move_of_the_host_A": 0.11, "guest_Bader_charge_e": 1.03, "guest_Hirshfeld_moment_muB": 1.95, "change_in_work_function_eV": -0.01, "segregation_energy_eV": 0.0}, "PBEsol": {"guest_Hirshfeld_moment_muB": 1.2}, "RPBE": {"guest_Hirshfeld_moment_muB": 1.86}, "change_in_work_of_separation_eV_per_guest": {"r²SCAN": 0.47, "PBEsol": 0.51, "RPBE": 0.47}, "at_this_coverage": {"r²SCAN": {"J_m2": 0.1, "percent_of_the_clean_work": 2.8}}, "agreement": "The methods agree on the sign. In r²SCAN, PBEsol and RPBE it raises the work of this parting, which isn't the easiest. They span 0.04 eV, or 8% of the largest."}, "with_the_guest_on_the_face_of_the_other_material": {"form": "added, 1.9 Å beyond the outermost plane of the face of Ta", "r²SCAN": {"guest_to_neighbours_A": {"Ta": [2.6, 2.6, 2.92, 2.93]}, "largest_move_of_the_host_A": 0.08, "guest_Bader_charge_e": 0.1, "guest_Hirshfeld_moment_muB": 2.75, "change_in_work_function_eV": -0.76, "segregation_energy_eV": -0.1}, "PBEsol": {"guest_Hirshfeld_moment_muB": 2.33}, "RPBE": {"guest_Hirshfeld_moment_muB": 2.6}, "change_in_work_of_separation_eV_per_guest": {"r²SCAN": 0.37, "PBEsol": 0.84}, "at_this_coverage": {"r²SCAN": {"J_m2": 0.08, "percent_of_the_clean_work": 2.2}}}, "notes_on_the_results": {"doubts": ["The clean Cu parts more easily within itself, so this isn't where the joint would break, and its own atoms may also gain by staying on the other face."]}}, "structure": {"about": "The lowest form at the interface, relaxed in r²SCAN, in Å, from the guest outwards. The interface is normal to z.", "cell": [[7.585, 4.379, 0.0], [-2.528, 8.758, 0.0], [0.913, 1.747, 23.986]], "atoms": "V 0.00 0.00 0.00; Cu 1.25 2.20 -0.04; Cu -1.22 -2.23 -0.10; Cu 2.55 -0.20 -0.24; Ta -1.25 -0.31 2.23; Cu 1.18 0.65 -2.22; Cu -1.61 2.04 -0.04; Cu -1.41 0.61 -2.18; Cu 1.24 -2.35 -0.43; Cu -2.74 -0.19 -0.03; Cu -0.11 -1.53 -2.30; Ta 1.95 0.60 2.17; Ta 0.99 -2.05 2.07; Ta -0.26 2.34 2.19; Cu -0.15 2.76 -2.16; Cu 2.44 -1.54 -2.38; Cu -2.64 -1.56 -2.18; Cu -0.24 4.19 -0.11; Cu 3.70 2.00 -0.12; Cu 2.41 2.84 -2.18; Ta -2.33 -2.94 2.14; Cu 3.63 -2.33 -0.21; Ta -3.53 1.42 2.15; Cu 3.69 0.65 -2.29; Cu -0.12 -4.42 -0.43; Cu -0.15 1.35 -4.27; Cu -2.66 2.80 -2.32; Ta 0.37 0.13 4.49; Cu -3.92 0.63 -2.21; Cu 1.13 -0.81 -4.35; Cu -1.39 -3.70 -2.35; Cu -4.02 2.22 -0.24; Cu -1.42 -0.83 -4.30; Cu 1.17 -3.77 -2.41; Ta 3.02 3.20 2.19; Ta 4.29 -1.18 2.12; Cu 2.38 4.39 -0.11; Cu -2.55 -4.40 -0.21; Cu 2.39 1.37 -4.31; Ta -0.63 -2.51 4.42; Ta -0.04 -4.72 2.08; Ta -1.90 1.90 4.48; Cu -2.67 1.35 -4.32; Cu -0.12 -3.01 -4.39; Ta -2.90 -0.74 4.48; Ta 2.65 -1.62 4.41; Ta 1.38 2.77 4.48; Ta 0.81 4.96 2.15; Cu 1.12 4.99 -2.25; Cu 1.12 3.54 -4.28; Cu -1.38 3.53 -4.37; Cu 3.68 -0.81 -4.39; Ta 3.65 1.01 4.44; Cu 2.43 -3.01 -4.40; Cu -3.94 -0.83 -4.27; Cu -2.66 -3.00 -4.35; Cu -0.16 -0.10 -6.36; Ta -0.90 4.52 4.41; Cu 1.10 2.09 -6.35; Cu 2.39 -0.09 -6.39; Cu -1.41 2.08 -6.40; Cu -2.67 -5.91 -2.31; Cu -2.69 -0.10 -6.36; Cu 1.14 -2.28 -6.43; Ta -1.27 -0.29 6.79; Cu -1.38 -5.19 -4.37; Cu -1.41 -2.29 -6.40; Ta -1.66 -5.13 4.40; Ta 2.02 0.57 6.77; Ta 1.00 -2.05 6.73; Ta -0.26 2.34 6.80; Ta 2.40 5.39 4.45; Cu 2.40 5.74 -4.32; Ta -2.28 -2.92 6.74; Cu -0.13 4.28 -6.43; Cu 3.68 -2.28 -6.44; Ta -3.54 1.44 6.78; Cu -3.93 2.11 -6.41; Cu -3.95 -2.29 -6.36; Cu -0.12 -4.47 -6.44; Cu 2.37 4.29 -6.36; Ta 4.30 -1.18 6.72; Ta 3.03 3.19 6.80; Ta -0.01 -4.68 6.72; Cu -2.65 -4.46 -6.43; Ta 0.76 4.96 6.75; Cu 1.09 0.62 -8.40; Cu -1.43 0.62 -8.43; Cu -0.15 -1.57 -8.44; Cu -0.15 2.83 -8.47; Cu 2.40 -1.56 -8.48; Cu -2.69 -1.57 -8.41; Ta 0.40 0.13 9.06; Cu 2.35 2.83 -8.39; Cu 3.64 0.62 -8.44; Cu -3.96 0.66 -8.43; Cu -2.67 2.84 -8.49; Cu 1.13 -3.74 -8.51; Ta -0.62 -2.50 9.01; Cu -1.39 -3.74 -8.50; Ta -1.91 1.92 9.10; Ta 2.66 -1.61 9.02; Ta -2.88 -0.76 9.12; Ta 1.38 2.75 9.09; Ta 3.68 0.99 9.05; Cu 1.13 5.03 -8.51; Ta -0.90 4.55 9.04; Ta -1.67 -5.12 9.00; Cu -0.15 1.34 -10.48; Cu -1.42 -0.88 -10.44; Cu 1.09 -0.84 -10.49; Cu -2.66 -5.91 -8.53; Cu 2.33 1.36 -10.40; Ta 2.37 5.38 9.04; Cu -2.69 1.39 -10.49; Cu -0.16 -3.01 -10.59; Cu -3.98 -0.80 -10.39; Cu 1.13 3.58 -10.54; Cu 3.61 -0.84 -10.58; Cu -1.42 3.55 -10.58; Cu -2.70 -3.05 -10.49; Cu 2.37 -3.02 -10.60; Cu -0.68 -0.65 11.32; Cu 1.98 -0.44 11.33; Cu 0.67 1.58 11.41; Cu 0.86 -2.64 11.24; Cu -1.97 -2.82 11.23; Cu -1.76 1.58 11.61; Cu -5.19 1.41 -10.62; Cu -1.41 -5.17 -10.66; Cu 3.15 1.76 11.46; Cu -0.42 3.72 11.43; Cu -3.13 -0.50 11.63; Cu 4.45 -0.63 11.24; Cu -4.15 1.74 11.30; Cu 2.05 3.89 11.41; Cu -2.85 3.93 11.23; Cu 0.79 5.94 11.31"}, "run_times": ["relaxations with the learned potential PET-MAD, which propose the guest's sites, 3 runs (108 to 138 atoms): 141 to 175 s each on 16 vCPUs (AMD EPYC, Intel Xeon).", "r²SCAN relaxation in our DFT code, 6 runs (108 to 138 atoms): 95 to 1,747 s each on 8 vCPUs (AMD EPYC, Intel Xeon).", "r²SCAN single point, with a search for lower electronic states, in our DFT code, 2 runs (108 atoms): 354 to 542 s each on 16 vCPUs (AMD EPYC).", "PBEsol stresses of the perfect crystal, for its lattice, in our DFT code (1 atoms): 4 s on 16 vCPUs (AMD EPYC).", "PBEsol single point, with a search for lower electronic states, in our DFT code (108 atoms): 303 s on 16 vCPUs (AMD EPYC).", "PBEsol single point, with a search for lower electronic states, in our DFT code (108 atoms): 319 s on 8 vCPUs (AMD EPYC).", "RPBE stresses of the perfect crystal, for its lattice, in our DFT code (1 atoms): 5 s on 16 vCPUs (AMD EPYC).", "RPBE single point, with a search for lower electronic states, in our DFT code (108 atoms): 857 s on 16 vCPUs (Intel Xeon Platinum 8488C).", "RPBE single point, with a search for lower electronic states, in our DFT code (108 atoms): 466 s on 8 vCPUs (AMD EPYC).", "r²SCAN relaxation in our DFT code, 7 runs (138 atoms): 581 to 2,089 s each on 16 vCPUs (AMD EPYC, Intel Xeon, Intel Xeon 6975P-C).", "r²SCAN single point, with a search for lower electronic states, in our DFT code (138 atoms): 59 s on one H200.", "r²SCAN single point, with a search for lower electronic states, in our DFT code, 11 runs (138 to 139 atoms): 39 to 87 s each on one H100.", "PBEsol single point, with a search for lower electronic states, in our DFT code, 6 runs (138 to 139 atoms): 29 to 41 s each on one H100.", "RPBE single point, with a search for lower electronic states, in our DFT code, 5 runs (138 to 139 atoms): 28 to 45 s each on one H100.", "r²SCAN relaxation in our DFT code (138 atoms): 17 s on one H200.", "r²SCAN relaxation in our DFT code, 4 runs (138 to 139 atoms): 26 to 43 s each on one H100.", "RPBE single point, with a search for lower electronic states, in our DFT code (138 atoms): 44 s on one H200."]}